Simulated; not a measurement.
{"formula": "RbSb(PO4)2", "space_group": "P-3", "property": "orbital make-up of the electronic states", "method": {"name": "r²SCAN, with Löwdin's projections of the states", "program": "our DFT code", "known_error": "In our tests on 61 crystals, our DFT code and VASP agreed within 0.05 eV on a centre and 1 point on a share nine times in ten, but another choice of orbitals often changes a share by 10 to 60% of itself, and typically moves a centre by 0.1 eV, or by 0.3 for an early metal's d and 0.7 for a metal's p."}, "notes": ["Our DFT code projects the states on free atoms' orbitals, made orthogonal by Löwdin's method, and our own script averages over energy, so counts and shares are approximate.", "A shell's centre is the mean energy of the middle 80% of its filled states, over all its element's atoms, and its marks are the means around their 10% and 90% points. Its count includes its share of the bonds, so a formally empty shell has one too.", "What a shell has below the lowest energy that is counted, as in the 2s bands of N, O and F, is left out, so its count can be short.", "Energies are from the valence-band top, and states are counted down to −12 eV, or −17 for Rb 4p and Sb 5s. A shell may have gaps between its marks, so its centre is a mean and needn't be a level. Weight in a distant band can pull a mark far out, and the centre too.", "The shares of the highest filled and the lowest empty state are means over any states that are degenerate with them. Those within 0.3 eV can differ, since a flatter band nearby can outweigh that state.", "The rest of the states lies in shells that aren't named, such as most elements' outer s, or in no orbital, as between the atoms. Most metals' empty p shells aren't projected on, so their neighbours' counts and shares take in part of that weight.", "These states are calculated without spin–orbit coupling, which would split Rb 4p and Sb 5p.", "The remaining notes are on the crystal's structure and ground state.", "The gap in r²SCAN is typically 20 to 30% too narrow, by our tests."], "values": {"filled_shells": {"Rb 4p": {"electrons_per_atom": 6.0, "centre_eV": -7.56, "lower_mark_eV": -7.7, "upper_mark_eV": -7.5}, "Sb 5s": {"electrons_per_atom": 0.7, "centre_eV": -10.12, "lower_mark_eV": -11.3, "upper_mark_eV": -4.5}, "Sb 5p": {"electrons_per_atom": 1.1, "centre_eV": -6.89, "lower_mark_eV": -8.9, "upper_mark_eV": -2.9}, "P 3p": {"electrons_per_atom": 1.1, "centre_eV": -5.09, "lower_mark_eV": -8.3, "upper_mark_eV": -1.7}, "O 2p": {"electrons_per_atom": 5.0, "centre_eV": -2.79, "lower_mark_eV": -7.3, "upper_mark_eV": -0.3}}, "shares_within_0.3_eV_of_the_valence_band_top_percent": {"O 2p": 96, "P 3p": 1, "the rest": 2}, "shares_within_0.3_eV_of_the_conduction_band_bottom_percent": {"Sb 5s": 41, "O 2p": 30, "P 3p": 1, "the rest": 28}, "shares_of_the_highest_filled_state_percent": {"O 2p": 97, "P 3p": 1, "the rest": 2}, "shares_of_the_lowest_empty_state_percent": {"Sb 5s": 38, "O 2p": 26, "the rest": 36}}, "structure": {"cell": {"a": 4.818, "c": 8.828}, "sites": [["Rb", "1a", 0, 0, 0], ["Sb", "1b", 0, 0, 0.5], ["P", "2d", "1/3", "2/3", 0.3016], ["O", "2d", "1/3", "2/3", 0.1343], ["O", "6g", 0.0515, 0.3494, 0.3675]], "relaxed_in": "r²SCAN", "starting_structure": "a calculated one, made by putting other elements into a structure from the Materials Project or the Crystallography Open Database and relaxing it with the learned potential PET-OMat"}, "ground_state": {"method": "r²SCAN", "program": "our DFT code", "energy_above_hull_meV_per_atom": 0, "magnetic_order": "none"}, "notes_on_the_results": {"notes": ["The highest energy at which Rb 4p holds most of the states is −7.43 eV, with no empty range between that and the next filled states."]}, "run_times": {"this_property": ["Our DFT code, r²SCAN single point with density of states (12 atoms, 108 k-points, 1,183-point k-mesh for the density of states): 7 s on 16 vCPUs (AMD EPYC)."]}}